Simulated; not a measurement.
{"property": "binding of a point defect to a dislocation", "host": "BAs", "host_structure": "zinc-blende", "dislocation": "90° Shockley partial", "burgers_vector": "1/6⟨112⟩, 1.95 Å long", "line": "⟨110⟩", "glide_plane": "{111}", "core": "B core", "form": "glide set, with the double-period reconstruction", "defect": "Se in place of As", "series": ["Substitutes for As, and its vacancy, at the 90° Shockley partial (B core; double period) in BAs, by defect", "Se in place of As at the dislocations of BAs, by dislocation"], "definition": "The defect's energy in the perfect crystal less that at its best place found at the core, each over the same cell without it, so that a positive value means attraction. The defect is defined by the atoms added and removed, and may take any shape. The main value has the Fermi level at the middle of each method's own gap, and on each side the charge that HSE06 makes stable there, among those found. The cores' own bands keep their filling.", "cell": "A periodic cell of 576 atoms, 13.5 Å long along the line, has two straight dislocations of opposite sign, joined by a ribbon of intrinsic stacking fault. Each lies 17 Å from the nearest other, and the cell was strained to cancel its mean stress, except along the line. The two cores are chemically unlike, and can carry opposite charges, which shifts each one's electrostatic potential. One dislocation takes the defect.", "method": "Plane-wave PAW DFT in our DFT code, at 0 K, with no vibrations or spin–orbit coupling. Every run has a cutoff of 330 eV (the middle of its fade, and below the program's default for many elements), with our DFT code's larger frozen core for As, and Gaussian smearing of 0.01 eV. r²SCAN relaxed the structures, at its own lattice. The values in HSE06 and a dielectric-dependent r²SCAN hybrid (10.7% exact exchange, which is 1/ε∞ in r²SCAN) are single points on those. Each supercell's energy follows our DFT code's search for lower electronic states, magnetic ones included. The reference is a perfect supercell of 576 atoms with the same length along the line. Forces are under 0.02 eV/Å, at the k-point (¼, ¼, ¼). Charged cells have Kumagai and Oba's correction, with r²SCAN's static permittivity (a mean of 9.4), and the two cells are aligned by the potential at the atoms farthest from the cores. A charge counts only where our own test finds its carriers bound to the defect, and not spread through the cell or along a core. A carrier that only a hybrid's own relaxation would trap is missed.", "search": "At the core the learned potential PET-MAD made 65 relaxations, from unlike sites and from random leaps. At each charge of the main search another learned potential relaxed 45 starts. DFT relaxed 12 structures: the lowest of those and some sites picked for their strain or bonding, and at other charges its own lowest and some with a bond opened. The perfect crystal was searched likewise, with 3 in DFT.", "known_errors": "This kind of calculation missed its small check against measurements. In Si, r²SCAN binds neutral O 44% and neutral B 90% more strongly than measured, and neutral Au 53% more weakly, though measurements average over sites. A weaker check of sites, mostly against images of nitride alloys, passed with 9 of 10: in eight cases in GaN, AlN and diamond (four from one experiment) r²SCAN puts the solute on the observed side of the core, as its size alone would, and in GaN it picks the dislocation that gathers more Al, but not the one that gathers more Mg. Binding energies in other hosts, and the charge levels, are unchecked. In 15 repeats, a cell with 1.8 times the atoms changed r²SCAN's binding by 0.025 eV (3%) on average, and by up to 0.08 eV (20%) for a charged dopant in GaAs. In 5, a longer line changed it by 0.016 eV (1%) on average. In 29 random cases, two searches from different seeds, one twice as wide and neither with exchanges of atoms, gave main values within 0.05 eV in 25. For a vacancy and an interstitial in SiC they differed by 0.6 and 0.7 eV (19 and 66%). In 6 cases the energy at some charge differed by over 0.1 eV, so the other charges and the levels are less sure. On 67 bindings in 14 semiconductors, r²SCAN in VASP differed by 0.024 eV (2%) on average, and at most by 0.18 eV (43%), for Cu in InP. That leaves out five in which VASP ended in another spin state, and those in which it gave no value. In 58 tests of r²SCAN, PBEsol and RPBE on small cells, these settings gave forces within 0.5% of those at 600 eV with the default cores.", "doubts": ["A charged defect's binding here includes the electrostatic potential of a charged line, which depends on the distance to the other core, and in a real crystal on its screening.", "Some of these results are doubtful; see the notes after them."], "charge": {"at_the_core": 1, "in_the_perfect_crystal": 1}, "binding_energy_eV": {"r²SCAN": 0.92, "HSE06": 0.93, "dielectric-dependent r²SCAN hybrid": 0.95}, "agreement": "All find attraction. They span 0.03 eV, or 3% of their mean size.", "second_code": {"about": "r²SCAN single points on the same structures and k-points, in VASP at 520 eV with its own PAW files and from the same starting moments, with the charge +1 on both sides.", "binding_eV": {"VASP": 0.92, "our DFT code": 0.92}}, "by_charge": {"+1": {"r²SCAN at the core": "4 B at 2.06–2.33 Å, 0.0 μB", "r²SCAN in the perfect crystal": "4 B at 2.12 Å, 0.0 μB", "binding_eV": {"r²SCAN": 0.92, "HSE06": 0.93}}, "0": {"r²SCAN at the core": "changes the other dislocation's bonds, probably by passing carriers to it", "r²SCAN in the perfect crystal": "leaves electrons in a band"}, "−1": {"r²SCAN at the core": "changes the other dislocation's bonds, probably by passing carriers to it", "r²SCAN in the perfect crystal": "leaves electrons in a band"}}, "charge_levels": {"about": "Transitions between the charges that count, in eV above the perfect crystal's valence edge, so with no shallow, hydrogen-like ones. HSE06 has only the charges that r²SCAN makes stable, or nearly so, in or near its gap, at the core or in the crystal. The core's are given only within the window in which the clean core stays neutral, as judged by the clean array's bands and by opening a bond to trap two carriers.", "r²SCAN": {"crystal's_gap": 1.4, "in_the_perfect_crystal": "none found", "window": [0.11, 0.54], "at_the_core": "none found", "binding_eV_with_the_Fermi_level_at_the_window's_ends": [0.92, 0.92]}, "HSE06": {"crystal's_gap": 1.84, "in_the_perfect_crystal": "none found", "window": [0.13, 0.98], "at_the_core": "none found", "binding_eV_with_the_Fermi_level_at_the_window's_ends": [0.93, 0.93]}}, "by_place": {"about": "r²SCAN's binding at each unlike place that it relaxed, with the charge +1 there and in the perfect crystal.", "columns": ["x from the core's middle (Å)", "y", "the clean site's volume (% over the crystal's)", "nearest atoms", "binding (eV)"], "rows": [[-0.6, -0.7, 5.0, "4 B at 2.06–2.33 Å", 0.92], [0.6, -0.6, 5.2, "4 B at 2.06–2.39 Å", 0.91], [0.0, 2.2, -0.1, "4 B at 2.03–2.28 Å", 0.84], [-2.0, -3.4, 8.6, "4 B at 2.11–2.51 Å", 0.38], [2.0, 4.9, -4.8, "4 B at 2.03–2.10 Å", 0.36], [9.7, 7.6, 0.3, "4 B at 2.12–2.13 Å", 0.0, "between the dislocations"]]}, "structures_in_r²SCAN": {"about": "Of the main states. Atoms are given in Å from the guest, with z along the line, and at the core y normal to {111}. The crystal's nearest neighbours are 2.07 Å apart. A Löwdin charge depends on its basis, and suits only a comparison of the two places.", "clean_core": {"period_ang": 6.77, "in_6.77_ang_of_line": {"rings_of_3_4_5_or_7_atoms": {"5": 4, "7": 8}, "atoms_without_their_four_usual_neighbours": {"B bonded to 3 As and 1 B": 4}}, "shortest_and_longest_bonds_ang": {"B–As": [2.0, 2.22], "B–B": [1.79, 1.79]}, "least_and_greatest_bond_angle_deg": [91, 134]}, "at_the_core": {"ang_from_the_core's_middle": 0.9, "side": "away from the extra half-plane (stretched)", "clean_site's_Voronoi_volume_percent_over_the_crystal's": 5.0, "clean_site's_neighbours": {"B": 4}, "electron's_potential_energy_at_the_clean_site_over_the_far_atoms'_eV": 0.79, "nearest_atoms": "4 B at 2.06–2.33 Å", "ang_off_its_site": 0.02, "host_atoms_that_moved_over_0.3_bonds": 0, "Lowdin_charge_e": 0.6, "moment_added_to_the_cell_muB": 0.0, "charge_correction_eV": 0.09, "atoms": ["Se 0.00 0.00 0.00", "B 1.29 0.84 1.37", "B -1.97 0.69 0.42", "B 0.47 -2.11 0.26", "B -0.13 0.91 -2.14", "B 2.93 0.84 0.63", "As -2.88 -0.01 -1.27", "As -1.50 -2.81 0.35", "As 0.51 2.82 -1.50", "B -1.78 0.85 -2.76", "As 0.65 2.82 1.87", "As -2.64 0.01 2.22", "As 1.62 -2.73 -1.39", "B -2.52 -2.09 -1.35", "B -0.33 3.53 0.23", "As -2.19 2.78 0.34", "As 1.17 0.03 3.39", "As 1.18 0.04 -3.42"]}, "in_the_perfect_crystal": {"nearest_atoms": "4 B at 2.12 Å", "ang_off_its_site": 0.0, "host_atoms_that_moved_over_0.3_bonds": 0, "Lowdin_charge_e": 0.71, "moment_added_to_the_cell_muB": 0.0, "charge_correction_eV": 0.1, "atoms": ["Se 0.00 0.00 0.00", "B 0.00 -2.12 0.00", "B -1.00 0.71 -1.73", "B 2.00 0.71 0.00", "B -1.00 0.71 1.73", "As 0.98 -2.77 1.70", "As 0.01 -0.01 -3.39", "As 0.98 -2.77 -1.70", "As -0.98 2.78 -1.69", "As -1.97 -2.77 0.00", "As 0.01 -0.01 3.39", "As -2.94 -0.01 -1.69", "As 2.94 -0.01 1.70", "As -0.98 2.78 1.69", "As -2.94 -0.01 1.69", "As 2.94 -0.01 -1.70", "As 1.95 2.78 0.00"]}}, "notes_on_the_results": {"doubts": ["In r²SCAN the clean cell would itself take up charge at that Fermi level, so the neutral line isn't the true reference there."]}, "run_times": ["r²SCAN relaxation of the host alone in the dipole's cell, with a search for lower electronic states, in our DFT code (576 atoms): 20 s on one H100.", "a search of a defect's sites and shapes, with the learned potential PET-MAD, 2 runs (576 atoms): 175 to 277 s each on 16 vCPUs (AMD EPYC, AMD EPYC 9755).", "r²SCAN relaxation of the defect in the dipole's cell, with a search for lower electronic states, in our DFT code, 12 runs (576 atoms): 21 to 43 s each on one H100.", "relaxations with a learned potential, and not DFT, 6 runs (576 atoms): 4 to 7 s each on one shared H100.", "HSE06 single point of the defect in the dipole's cell, with a search for lower electronic states, in our DFT code (576 atoms): 39 s on one H100.", "HSE06 single point of the host alone in the dipole's cell, with a search for lower electronic states, in our DFT code (576 atoms): 34 s on one H100.", "r²SCAN relaxation of carriers that the clean core traps, in the dipole's cell, with a search for lower electronic states, in our DFT code, 2 runs (576 atoms): 23 to 40 s each on one H100.", "dielectric-dependent r²SCAN hybrid single point of the defect in the dipole's cell, with a search for lower electronic states, in our DFT code (576 atoms): 48 s on one H100.", "dielectric-dependent r²SCAN hybrid single point of the host alone in the dipole's cell, with a search for lower electronic states, in our DFT code (576 atoms): 42 s on one H100.", "r²SCAN relaxation of the host alone in the perfect supercell, with a search for lower electronic states, in our DFT code (576 atoms): 20 s on one H100.", "r²SCAN relaxation of the defect in the perfect supercell, with a search for lower electronic states, in our DFT code, 3 runs (576 atoms): 24 to 43 s each on one H100.", "HSE06 single point of the defect in the perfect supercell, with a search for lower electronic states, in our DFT code (576 atoms): 41 s on one H100.", "HSE06 single point of the host alone in the perfect supercell, with a search for lower electronic states, in our DFT code (576 atoms): 38 s on one H100.", "dielectric-dependent r²SCAN hybrid single point of the defect in the perfect supercell, with a search for lower electronic states, in our DFT code (576 atoms): 54 s on one H100.", "dielectric-dependent r²SCAN hybrid single point of the host alone in the perfect supercell, with a search for lower electronic states, in our DFT code (576 atoms): 47 s on one H100."]}